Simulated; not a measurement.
{"material": "amorphous Si₅₉P₂₄Sr₁₇ oxide", "family": "silicate glasses and oxynitrides", "design": {"base": "Si", "second": "P", "second_percent": 24, "third": "Sr", "third_percent": 17, "fourth": null, "fourth_percent": 0, "nitrogen": 0}, "nominal_atomic_percent": {"O": 66.1, "P": 8.14, "Si": 20.0, "Sr": 5.76}, "method": "One cell of this glass, which learned potentials quenched from the melt and DFT then relaxed. One cell's values scatter about the glass's. Springs kept the hot anions from pairing. So fast a quench leaves more disorder than a real glass has, and the composition may really crystallise or unmix. VASP then calculated the cells in r²SCAN+rVV10 at one k-point, without spin. A cell counts as relaxed if no force is over 0.15 eV/Å. A learned potential proposes how the ions follow a strain or a field, and directions in which it slides are pinned. That can leave one cell's modulus a fifth too high. The moduli are Voigt's averages, an upper bound. Neighbours are counted within 1.32 times the cation's usual distance to its three nearest anions, and their means are over the cations. The mean bond length averages each kind of bond's median. The formation energy is from the elements' crystals and molecules, whose runs had their own cutoff and k-meshes, with no correction. The electrons' responses are plain r²SCAN's. The spectrum is of independent electrons on a finer mesh, with the empty bands raised by HSE06's shift. Tauc's line is fitted where α is 30,000 to 200,000 per cm, and no gap is given where it ends well below the cells' lowest transitions. The index is at 633 nm, from ε∞ in a finite field, with that spectrum's dispersion.", "check_against_measurements": {"summary": "Against measurements on dense films and bulk glasses of oxides and oxynitrides, this method's mean error, and its root-mean-square error in a change, were: density 1% low and 5% (45 cases); Young's modulus 18% low and 21% (29 cases); index 1% high and 3% (34 cases); dielectric constant κ 3% low and 37% (76 cases); Tauc gap 13% low and 23% (31 cases, and 1 with no value). Over amorphous materials of all sorts, they were 1% high and 2% for 50 bond lengths, and 1% high and 13% for 53 coordination numbers. No formation energy or thermal conductivity was compared.", "properties": {"density": {"bar": "met", "least_change_taken_as_resolved": "12%"}, "Young's modulus": {"bar": "missed, with an error in a change of 21% (23% among films), against a bar of 11% and 64% for predicting no change", "least_change_taken_as_resolved": "26%"}, "refractive index": {"bar": "missed, with an error in a change of 4.1% among films, against a bar of 3.5% and 19% for predicting no change", "least_change_taken_as_resolved": "7%"}, "dielectric constant κ": {"bar": "missed, with an error in a change of 37% (45% among films), against a bar of 15% and 90% for predicting no change", "least_change_taken_as_resolved": "57%"}, "Tauc gap": {"bar": "missed, with an error in a change of 23%, against a bar of 9% and 39% for predicting no change", "least_change_taken_as_resolved": "26%"}, "mean bond length": {"bar": "missed, with an error in a change of 2.7% among films, against a bar of 2% and 22% for predicting no change", "least_change_taken_as_resolved": "4%"}, "mean coordination number": {"bar": "missed, with an error in a change of 13% (15% among films), against a bar of 10% and 69% for predicting no change", "least_change_taken_as_resolved": "17%"}}}, "atoms_in_the_cell": {"O": 66, "P": 8, "Si": 20, "Sr": 6}, "density_g_per_cm3": 2.594, "youngs_modulus_gpa": 37.016, "mean_coordination": 4.353, "mean_bond_length_angstrom": 1.83, "formation_energy_ev_per_atom": -2.869, "static_dielectric_constant": 5.202, "refractive_index": 1.497, "tauc_gap_ev": 6.934, "bulk_modulus_gpa": 25.335, "shear_modulus_gpa": 14.73, "electronic_dielectric_constant": 2.215, "hse06_gap_between_levels_at_gamma_ev": 5.85, "failures": [], "structure_from_the_learned_potential": {"cubic_cell_side_angstrom": 11.64, "positions_angstrom": {"O": [[3.114, 0.881, 3.77], [1.667, 0.575, 8.205], [6.525, 1.772, 8.974], [7.75, 4.009, 5.039], [11.356, 0.318, 0.003], [2.829, 3.395, 11.49], [1.603, 3.152, 7.84], [8.185, 3.569, 9.496], [3.934, 11.253, 6.007], [5.047, 2.055, 11.213], [5.214, 6.758, 0.282], [10.909, 1.783, 3.252], [5.736, 9.019, 2.419], [1.083, 8.486, 4.377], [0.623, 4.863, 11.024], [2.797, 8.103, 1.985], [9.622, 0.035, 9.697], [7.66, 10.493, 8.624], [8.844, 9.576, 10.68], [8.418, 8.416, 1.323], [6.339, 9.573, 0.023], [10.943, 9.676, 5.962], [1.529, 2.999, 3.277], [1.726, 1.139, 1.478], [8.648, 1.907, 7.632], [10.069, 9.649, 8.525], [7.885, 7.895, 4.489], [4.202, 0.757, 9.048], [5.211, 4.344, 0.748], [6.897, 5.73, 1.955], [3.066, 5.414, 9.927], [2.035, 6.139, 3.542], [10.924, 6.195, 1.41], [5.24, 3.906, 5.39], [7.277, 7.495, 10.549], [11.405, 7.634, 7.658], [8.021, 10.197, 5.488], [9.004, 1.863, 11.509], [3.686, 7.63, 4.882], [3.893, 2.527, 2.038], [6.841, 3.676, 7.366], [5.654, 5.641, 9.549], [10.686, 2.434, 9.956], [4.076, 10.18, 0.865], [11.461, 3.567, 1.528], [4.74, 8.079, 9.66], [2.247, 1.678, 6.033], [2.277, 7.58, 8.675], [1.376, 11.092, 5.007], [2.481, 5.73, 0.894], [6.506, 8.509, 6.545], [1.472, 10.231, 1.024], [4.074, 5.498, 7.401], [1.618, 6.583, 6.155], [1.69, 9.153, 6.781], [2.192, 0.226, 10.715], [6.19, 11.38, 1.735], [4.451, 3.392, 8.987], [8.969, 8.121, 6.707], [6.68, 1.777, 5.637], [9.714, 4.525, 11.418], [3.118, 10.073, 9.022], [11.017, 4.17, 3.99], [2.581, 8.502, 11.069], [11.487, 1.572, 6.821], [4.463, 6.012, 2.505]], "P": [[7.799, 8.71, 5.791], [1.24, 1.81, 7.285], [6.587, 3.281, 5.682], [5.58, 10.064, 1.354], [5.536, 5.72, 1.404], [11.55, 3.126, 3.037], [8.936, 10.343, 9.337], [7.615, 2.706, 8.311]], "Si": [[1.268, 0.069, 0.392], [9.367, 3.21, 10.599], [2.218, 4.871, 11.181], [7.747, 8.7, 11.565], [0.869, 9.667, 5.478], [4.277, 5.015, 8.881], [1.371, 7.672, 7.364], [2.781, 11.63, 9.236], [2.769, 0.292, 5.243], [2.734, 9.235, 0.854], [10.253, 1.067, 10.764], [5.747, 7.021, 10.361], [4.233, 3.041, 0.563], [5.015, 2.038, 9.596], [10.363, 8.777, 7.186], [2.171, 7.302, 4.728], [3.193, 8.555, 9.582], [11.126, 4.906, 0.568], [2.89, 6.513, 2.214], [2.547, 1.852, 2.647]], "Sr": [[5.55, 6.493, 5.572], [9.068, 6.423, 2.776], [6.089, 11.24, 6.87], [2.738, 4.185, 5.891], [7.888, 10.104, 3.043], [9.71, 2.348, 5.4]]}}, "structure_relaxed_by_dft": {"cubic_cell_side_angstrom": 11.525, "positions_angstrom": {"O": [[3.044, 0.813, 3.678], [1.603, 0.525, 8.087], [6.508, 1.739, 8.834], [7.674, 3.959, 4.905], [11.203, 0.328, 11.48], [2.829, 3.329, 11.308], [1.615, 3.094, 7.774], [8.083, 3.607, 9.349], [3.854, 11.043, 5.907], [5.045, 1.992, 11.078], [5.235, 6.698, 0.301], [10.797, 1.795, 3.125], [5.676, 8.925, 2.558], [0.933, 8.332, 4.355], [0.648, 4.872, 10.816], [2.706, 7.992, 2.01], [9.452, 0.126, 9.543], [7.535, 10.321, 8.591], [8.735, 9.645, 10.725], [8.368, 8.318, 1.408], [6.249, 9.462, 0.16], [10.76, 9.559, 5.996], [1.51, 3.001, 3.227], [1.687, 1.174, 1.405], [8.623, 1.951, 7.511], [9.955, 9.522, 8.582], [7.84, 7.765, 4.515], [4.154, 0.757, 8.886], [5.204, 4.296, 0.716], [6.851, 5.651, 2.02], [3.143, 5.392, 9.819], [1.986, 5.991, 3.535], [10.914, 6.22, 1.383], [5.167, 3.839, 5.239], [7.292, 7.478, 10.469], [11.268, 7.509, 7.675], [7.93, 10.06, 5.52], [8.895, 1.942, 11.384], [3.576, 7.588, 4.811], [3.872, 2.515, 2.013], [6.755, 3.65, 7.221], [5.711, 5.591, 9.435], [10.581, 2.49, 9.816], [4.01, 10.097, 1.009], [11.387, 3.577, 1.425], [4.757, 8.008, 9.568], [2.233, 1.634, 5.946], [2.275, 7.468, 8.62], [1.285, 10.948, 4.932], [2.482, 5.621, 0.88], [6.363, 8.372, 6.487], [1.398, 10.13, 1.035], [4.106, 5.478, 7.266], [1.562, 6.463, 6.124], [1.636, 9.03, 6.728], [2.172, 0.182, 10.584], [6.12, 11.28, 1.86], [4.464, 3.37, 8.856], [8.809, 7.997, 6.785], [6.621, 1.731, 5.537], [9.618, 4.603, 11.263], [3.125, 9.949, 8.882], [10.862, 4.18, 3.861], [2.602, 8.436, 10.986], [11.36, 1.587, 6.692], [4.423, 5.929, 2.501]], "P": [[7.691, 8.576, 5.812], [1.221, 1.78, 7.183], [6.514, 3.234, 5.552], [5.509, 9.965, 1.492], [5.515, 5.649, 1.413], [11.435, 3.138, 2.93], [8.809, 10.274, 9.315], [7.558, 2.712, 8.171]], "Si": [[1.225, 0.07, 0.361], [9.266, 3.279, 10.458], [2.24, 4.819, 11.013], [7.691, 8.649, 0.024], [0.778, 9.536, 5.448], [4.331, 4.995, 8.744], [1.341, 7.552, 7.337], [2.747, 11.491, 9.098], [2.704, 0.233, 5.151], [2.678, 9.146, 0.901], [10.123, 1.127, 10.619], [5.776, 6.963, 10.262], [4.227, 2.993, 0.529], [4.999, 2.006, 9.459], [10.211, 8.651, 7.234], [2.076, 7.19, 4.69], [3.205, 8.456, 9.496], [11.059, 4.95, 0.5], [2.838, 6.403, 2.212], [2.516, 1.841, 2.592]], "Sr": [[5.503, 6.443, 5.279], [9.056, 6.304, 2.818], [5.976, 11.079, 6.821], [2.735, 4.139, 5.813], [7.882, 10.011, 3.09], [9.583, 2.307, 5.266]]}}, "run_times": ["melt and quench on the learned potential PET-MAD-S 1.6 (with VASP's single points, to correct its pressure), 6 runs (98 to 100 atoms): 4,084 to 10,795 s each on 4 vCPUs (AMD EPYC, Intel Xeon).", "r²SCAN+rVV10 relaxation in VASP, 6 runs (98 to 100 atoms): 419 to 1,974 s each on 16 vCPUs (AMD EPYC, Intel Xeon).", "r²SCAN response to a field in VASP, 4 runs (98 to 100 atoms): 1,493 to 2,722 s each on 16 vCPUs (AMD EPYC, Intel Xeon).", "r²SCAN response to a field in VASP (again, by damped steps, as the Born charges had missed their sum rule), 4 runs (98 to 100 atoms): 971 to 3,324 s each on 16 vCPUs (AMD EPYC, Intel Xeon).", "r²SCAN+rVV10 force constants in VASP, 4 runs (98 to 100 atoms): 445 to 731 s each on 16 vCPUs (AMD EPYC, Intel Xeon).", "r²SCAN+rVV10 elastic constants in VASP, 6 runs (98 to 100 atoms): 841 to 1,601 s each on 16 vCPUs (AMD EPYC, Intel Xeon).", "HSE06 levels in VASP, 4 runs (98 to 100 atoms): 143 to 231 s each on 16 vCPUs (AMD EPYC, Intel Xeon).", "r²SCAN optical spectrum in VASP, 4 runs (98 to 100 atoms): 611 to 841 s each on 16 vCPUs (AMD EPYC)."]}